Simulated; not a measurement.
{"formula": "ZrSi2O6", "space_group": "C2/c", "property": "electric field gradients and quadrupole couplings", "method": {"name": "r²SCAN", "program": "dft", "known_error": "In our tests on 74 crystals, 83 quadrupole couplings of various elements lay typically 10% from the measured ones, and within 25% four times in five, though small ones can be far off."}, "notes": ["The gradients are for atoms at rest. Vzz is the tensor's principal value of largest size. A coupling is the size of eQVzz/h, for the isotope's tabulated quadrupole moment Q (Stone, IAEA, INDC(NDS)-0833, 2021). A site's number counts its element's sites in the structure's order.", "The remaining notes are on the crystal's structure and ground state.", "The gap in r²SCAN is typically 20 to 30% too narrow, by our tests."], "caution": "Some of these results are doubtful; see the notes after them.", "values": {"sites": {"Zr": {"Vzz_1e21_V_per_m2": -4.98, "asymmetry": 0.84, "isotope": "91Zr", "quadrupole_coupling_size_MHz": 21.2, "highest_NQR_line_MHz": 5.75}, "Si": {"Vzz_1e21_V_per_m2": 2.13, "asymmetry": 0.38}, "O1": {"Vzz_1e21_V_per_m2": 5.31, "asymmetry": 0.53, "Vzz_axis": "towards a neighbouring Si", "isotope": "17O", "quadrupole_coupling_size_MHz": 3.29, "highest_NQR_line_MHz": 0.939}, "O2": {"Vzz_1e21_V_per_m2": 5.06, "asymmetry": 0.1, "Vzz_axis": "towards a neighbouring Si", "isotope": "17O", "quadrupole_coupling_size_MHz": 3.13, "highest_NQR_line_MHz": 0.937}, "O3": {"Vzz_1e21_V_per_m2": 9.18, "asymmetry": 0.14, "Vzz_axis": "at 18° to its shortest bond (to Si)", "isotope": "17O", "quadrupole_coupling_size_MHz": 5.68, "highest_NQR_line_MHz": 1.7}}}, "structure": {"cell": {"a": 9.901, "b": 9.202, "c": 5.373, "beta": 109.2}, "sites": [["Zr", "4e", 0, 0.1175, 0.25], ["Si", "8f", 0.2011, 0.4208, 0.2432], ["O", "8f", 0.1228, 0.0643, 0.6418], ["O", "8f", 0.1447, 0.2553, 0.2124], ["O", "8f", 0.1442, 0.4998, 0.9595]], "relaxed_in": "r²SCAN", "starting_structure": "a calculated one from the Alexandria database"}, "ground_state": {"method": "r²SCAN", "program": "dft", "energy_above_hull_meV_per_atom": 58, "magnetic_order": "none"}, "notes_on_the_results": {"notes": ["By Löwdin's projections, O1's p orbital along the axis of Vzz holds 1.62 electrons, and the two across it 1.75 each on average; O2's p orbital along the axis of Vzz holds 1.61 electrons, and the two across it 1.74 each on average; O3's p orbital along the axis of Vzz holds 1.59 electrons, and the two across it 1.81 each on average. These counts move charge from anions to cations, so they compare only between sites with like neighbours, and to about 0.03 electron. In our tests such counts followed large changes of a gradient, but not always those of about 10%.", "Where the asymmetry is near 1, Vzz's sign and axis say little."]}, "run_times": {"this_property": ["r²SCAN single point with electric field gradients (18 atoms, 168 k-points): 5 s on 16 vCPUs (AMD EPYC).", "r²SCAN single point (18 atoms, 168 k-points): 8 s on 16 vCPUs (AMD EPYC).", "Together these used 3.5 vCPU-minutes."]}}